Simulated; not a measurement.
{"formula": "Sc3Al", "space_group": "Pm-3m", "property": "Bader charges", "method": {"name": "r²SCAN, with Bader's analysis of the density", "program": "our DFT code", "known_error": "In our tests on over 100 crystals, our DFT code's and VASP's mean charges of an element differed by 0.01 e in the median, and by about 0.3 e at most, in perchlorates, where our DFT code's match a calculation with all the electrons."}, "notes": ["A Bader charge is not an oxidation state: in a salt it's usually smaller, and in an alloy it also counts how the atoms share the space.", "Our own script averages the atoms' charges, and gives any maximum of the density on a bond between two like atoms of a non-metal or metalloid to those atoms.", "Electrons between the atoms, as in an electride, count as an atom's unless the density has a maximum there.", "The remaining notes are on the crystal's structure and ground state.", "r²SCAN can give a metal moments that are too large, or that the real one lacks, and can choose the wrong order."], "caution": "The crystal's structure or ground state is in some doubt; see the notes after the results.", "structure": {"cell": {"a": 4.441}, "sites": [["Sc", "3c", 0, 0.5, 0.5], ["Al", "1a", 0, 0, 0]], "relaxed_in": "r²SCAN", "starting_structure": "a calculated one from the Open Quantum Materials Database"}, "values": {"mean_charges_e": {"Sc": 0.93, "Al": -2.37}, "mean_basin_volumes_Å3": {"Sc": 16.0, "Al": 36.8}, "electrons_outside_the_atoms_per_formula_unit": 0.41}, "ground_state": {"method": "r²SCAN", "program": "our DFT code", "energy_above_hull_meV_per_atom": 35, "magnetic_order": "ferromagnetic", "kind_of_order_is_decided_in_this_method": false}, "notes_on_the_results": {"notes": ["The density has maxima away from the nuclei, whose 0.41 electrons per formula unit belong to no atom.", "The basins leave out 3% of the cell, where the density is under 0.001 electrons per bohr³ or belongs to no atom.", "The remaining notes are on the crystal's structure and ground state.", "The crystal lies 35 meV per atom above another structure of this formula, one from the Materials Project in space group P6_3/mmc.", "The magnetic order is undecided, since the lowest states are too close to rank with confidence."]}, "run_times": {"this_property": ["Our DFT code, r²SCAN single point with Bader charges (4 atoms, 3,456 k-points, spin-polarised): 57 s on 4 vCPUs (Intel Xeon)."]}}